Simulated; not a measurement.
{"formula": "C10H8O4N6", "space_group": "P-1", "property": "band gap", "method": {"name": "HSE06, without phonons or spin–orbit coupling, but for the values that name the coupling", "program": "dft", "known_error": ""}, "notes": ["Coordinates of k are in the reciprocal axes of the conventional cell."], "structure": {"cell": {"a": 5.352, "b": 5.467, "c": 10.422, "alpha": 101.57, "beta": 105.33, "gamma": 97.38}, "sites": [["C", "2i", 0.0773, 0.3599, 0.0977], ["C", "2i", 0.1131, 0.4894, 0.895], ["C", "2i", 0.1097, 0.3446, 0.6657], ["C", "2i", 0.1892, 0.3504, 0.9906], ["C", "2i", 0.2707, 0.3767, 0.5717], ["H", "2i", 0.1733, 0.2492, 0.4712], ["H", "2i", 0.2956, 0.5741, 0.5636], ["H", "2i", 0.3376, 0.2367, 0.9808], ["H", "2i", 0.4664, 0.3365, 0.6136], ["O", "2i", 0.1051, 0.7862, 0.3618], ["O", "2i", 0.2405, 0.4913, 0.7957], ["N", "2i", 0.1422, 0.2268, 0.2003], ["N", "2i", 0.3145, 0.0994, 0.1971], ["N", "2i", 0.4685, 0.9751, 0.206]], "relaxed_in": "r²SCAN+rVV10", "starting_structure": "a measured one from the Crystallography Open Database"}, "values": {"band_gap_eV": 3.71, "gap_type": "direct", "valence_top_at": "zone-boundary point k = (0.5, 0, −0.5)", "conduction_bottom_at": "zone-boundary point k = (0.5, 0, −0.5)", "least_direct_gap_eV": 3.71, "band_gap_with_spin_orbit_eV": 3.71}, "ground_state": {"method": "r²SCAN+rVV10", "program": "dft", "energy_above_hull_meV_per_atom": 372, "band_gap_eV": 2.99, "magnetic_order": "none"}, "notes_on_the_results": {"notes": ["Spin–orbit coupling doesn't change the gap in r²SCAN on this structure, and so is taken not to change HSE06's."]}, "run_times": {"this_property": ["HSE06 single point with band energies (28 atoms, 50 k-points, bands at 6 k-points): 26 s on 16 vCPUs (AMD EPYC).", "r²SCAN single point, 2 runs (28 atoms): 5 s (40 k-points) and 11 s (144 k-points) on 16 vCPUs (AMD EPYC).", "r²SCAN single point with band energies, 3 runs (28 atoms, 40 k-points): from 7 s (bands at 38 k-points) to 12 s (bands at 155 k-points) on 16 vCPUs (AMD EPYC), summing to 26 s.", "r²SCAN+SOC single point with band energies (28 atoms, 40 k-points, with a search for the band edges over many further k-points): 13 s on 16 vCPUs (AMD EPYC).", "Together these used 22 vCPU-minutes.", "Of these, the runs added for a study of the band edges with spin–orbit coupling (methods run: r²SCAN, r²SCAN+SOC) used 15 vCPU-minutes.", "A calculation may also rest on runs that weren't added for it."]}}